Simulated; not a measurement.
{"formula": "Ba2Sr2La2Cu6O13", "space_group": "Fmm2", "property": "magnetic ground state among collinear orders", "method": {"name": "r²SCAN", "program": "dft", "known_error": "On insulators without a U in our tests, it told rightly whether a magnet has a net moment or is an antiferromagnet in 124 of 135, missed measured ordered moments by 0.4 μB on average, and gave an order to 9 of 22 that really have none. Its competing phases and elements may have used any of our builds. Put on one zero, their energies agreed within 0.13 meV per atom in nine of ten, but about one magnetic run in fifty ended in another state."}, "notes": ["The moments are spins alone, and a site's is that within a sphere whose radius is about 0.4 of its atom's shortest bond.", "A label such as Cu1 counts that element's sites, in the structure's order.", "r²SCAN binds monovalent Cu in oxides too weakly against divalent Cu and the metal, by about 0.1 eV for each Cu atom in our test against measurement. So it makes Cu₂O unstable against CuO and Cu, though the real one is stable."], "caution": "Some of these results are doubtful; see the notes after them.", "structure": {"cell": {"a": 7.706, "b": 7.861, "c": 23.43}, "sites": [["Ba", "8d", 0.2443, 0, 0], ["Sr", "8d", 0.2462, 0, 0.1889], ["La", "8d", 0.2503, 0, 0.8407], ["Cu", "8c", 0, 0.238, 0.0954], ["Cu", "8c", 0, 0.249, 0.4167], ["Cu", "8c", 0, 0.2484, 0.7638], ["O", "4a", 0, 0, 0.1047], ["O", "4a", 0, 0, 0.2689], ["O", "4a", 0, 0, 0.4083], ["O", "4a", 0, 0, 0.7749], ["O", "4a", 0, 0, 0.9099], ["O", "8b", 0.25, 0.25, 0.2722], ["O", "8b", 0.25, 0.25, 0.4081], ["O", "8c", 0, 0.2138, 0.6702], ["O", "8c", 0, 0.2358, 0.5186]], "relaxed_in": "r²SCAN", "starting_structure": "a calculated one from the Materials Project"}, "values": {"magnetic_order": "antiferromagnetic", "kind_of_order_is_decided_in_this_method": true, "net_moment_μB_per_formula_unit": 0.0, "site_moments_μB": {"Cu1": [0.2, -0.2], "Cu2": [0.5, -0.5], "Cu3": [0.51, -0.51]}, "list_of_orders": [{"order": "the ground state's order (spins opposed in all of the Cu2–Cu3 pairs at 3.58 Å, all of the Cu1–Cu1 pairs at 3.75 Å, all of the Cu2–Cu2 pairs at 3.85 Å, all of the Cu3–Cu3 pairs at 3.85 Å, none of the Cu1–Cu3 pairs at 3.95 Å and none of the Cu1–Cu2 pairs at 4.21 Å)", "energy_meV_per_magnetic_atom": -60}, {"order": "spins opposed in all of the Cu2–Cu3 pairs at 3.58 Å, all of the Cu1–Cu1 pairs at 3.75 Å, all of the Cu2–Cu2 pairs at 3.85 Å, all of the Cu3–Cu3 pairs at 3.85 Å, none of the Cu1–Cu3 pairs at 3.95 Å and all of the Cu1–Cu2 pairs at 4.21 Å", "energy_meV_per_magnetic_atom": -60}, {"order": "spins opposed in all of the Cu2–Cu3 pairs at 3.58 Å, all of the Cu1–Cu1 pairs at 3.75 Å, all of the Cu2–Cu2 pairs at 3.85 Å, all of the Cu3–Cu3 pairs at 3.85 Å, all of the Cu1–Cu3 pairs at 3.95 Å and none of the Cu1–Cu2 pairs at 4.21 Å", "energy_meV_per_magnetic_atom": -60}, {"order": "spins opposed in all of the Cu2–Cu3 pairs at 3.58 Å, all of the Cu1–Cu1 pairs at 3.75 Å, all of the Cu2–Cu2 pairs at 3.85 Å, all of the Cu3–Cu3 pairs at 3.85 Å, all of the Cu1–Cu3 pairs at 3.95 Å and all of the Cu1–Cu2 pairs at 4.21 Å", "energy_meV_per_magnetic_atom": -59}, {"order": "parallel spins (no moment on Cu)", "energy_meV_per_magnetic_atom": 0}]}, "ground_state": {"method": "r²SCAN", "program": "dft", "energy_above_hull_meV_per_atom": 25}, "notes_on_the_results": {"notes": ["By their coarse meshes of k-points, the list's energies can be several meV off.", "Spins are opposed in all of the Cu2–Cu3 pairs at 3.58 Å and in all of the Cu2–Cu2 pairs at 3.85 Å. The pairs that O bridges at over 140° are Cu–O–Cu at 3.74 to 3.91 Å (165 to 169°), all opposed; Cu–O–Cu at 3.95 Å (161 to 173°), half opposed; and Cu–O–Cu at 4.19 Å (171°), all parallel.", "This is the lowest state found from 46 collinear starts. The list's distances and energies, per magnetic atom, are from rougher runs with fewer k-points, on the structure relaxed from parallel spins. With the two compared states relaxed and with the full k-points, this state lies 65 meV per magnetic atom below the state without moments. The list leaves out further states, from −55 up. In the list, the state at 0 is a metal. The atoms that count as magnetic here are 2/3 of the Cu.", "Without a U, the gap in r²SCAN of a compound with moments on an open d shell can be several times too narrow."]}}